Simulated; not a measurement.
{"reaction": "[Co(H₂O)₆]²⁺ + C₄H₅NO₄²⁻ ⇌ [Co(C₄H₅NO₄)(H₂O)₃] + 3 H₂O", "what": "Binding of C₄H₅NO₄²⁻, to give Co(II) with 1 × L-aspartate, at a net charge of 0", "ligand": {"name": "L-aspartate", "as_a_neutral_molecule": "C₄H₇NO₄", "SMILES_without_its_movable_protons,_and_with_its_donors_numbered": "[NH2:1][C@@H](CC([O-:4])=[O:5])C([O-:2])=[O:3]"}, "about": "An equilibrium in water at 25 °C and infinite dilution, of the sort that decides what wet etches, cleans and polishes dissolve and keep in solution. A complex here has one central atom, and is given in its lowest form found, with whatever number of bound waters that has. Ions and ligands are crossed to fill series, so many of these species would really precipitate, polymerise or react further, or form too slowly to be seen, and none of that is considered.", "series": ["Binding of C₄H₅NO₄²⁻, to give M(II) with 1 × L-aspartate, at a net charge of 0", "Binding of L, with a charge of −2, to give Co(II) with 1 × L, at a net charge of 0", "Binding of C₄H₅NO₄²⁻, to give Co(II) with n × L-aspartate, at a net charge of +2 − 2n"], "method": {"solvent": "There are two models of the water, both inside a continuum. The fuller one gives each solute 12 explicit outer waters, beyond any that are bound to its centre. The other has no outer waters. The continuum has no hydrogen bonds, and hydrates small or highly charged ions too weakly, so without outer waters a reaction that neutralises charge is often too favourable by many powers of ten.", "structures": "The learned potential OrbMol-v2, with a cheap continuum and corrections from DFT, searched the number of bound waters, the donors, the protons' places, the shape and the conformation. The lowest forms were then relaxed in B3LYP-D4 by PySCF, in C-PCM water with SMD's radii, with def2-SVP on H to F, def2-TZVP on heavier atoms (less the main groups' f functions), and diffuse functions on N, chalcogens and halogens. They were ranked by their free energy in ωB97M-V, the main method, less 8 kJ/mol for each bound water, which is our estimate of its gain from outer waters. The lowest was given outer waters, as were any close second and any likely form with one or two more bound waters, which may last only among outer ones. The lowest of those was then taken, by that method and the potential's vibrations, or by DFT's own where those were in doubt. It's used in every method. The model with no outer waters uses the form from which that cluster was begun, which needn't be its own lowest. Except under its clusters, a species is described below as it is with no outer waters.", "outer_waters": "The learned potential searched about 250 arrangements of the outer waters on that form, and B3LYP-D4 relaxed the whole of the likeliest cluster in which the solute keeps its protons and ligands. Its vibrations are from one-sided differences of DFT's forces, less the potential's estimate of their anharmonic error. A solute X has the chemical potential of X(H₂O)₁₂, less that of (H₂O)₁₂ at a twelfth of the liquid's concentration. One minimum so stands for the liquid's many arrangements. Bound waters may come off as it relaxes, which leaves more than 12 outer ones, and those further ones are subtracted at water's own chemical potential. The solute's conformation isn't searched again among the waters, so it may keep an inner hydrogen bond that they would really open. A free ligand, or an ion with only water's ligands, usually has the mean of two or three independent searches. Any CCSD(T) value with outer waters is ωB97M-V's, plus what CCSD(T) changes in the reaction without them, in which each proton is for this counted as H₃O⁺ less H₂O. There is none if a species has another form among the waters.", "free_energies": "All methods share the terms for nuclear motion: a rigid rotor with B3LYP-D4's unscaled harmonic vibrations, from differences of its forces, with Grimme's free-rotor entropy for modes under about 100 cm⁻¹. Small imaginary wavenumbers, which waters' nearly free turns often give, count as real. The terms include the spin's multiplicity and the symmetry number, which for a complex and its clusters is that of its donors on the nearest ideal polyhedron, halved if it's chiral and its ligand isn't. A linear complex has the whole molecule's, if that is larger. Other forms, conformers and orbital degeneracy aren't counted. Solutes are at 1 mol/L, and water is the pure liquid.", "energies": "Final energies are single points by PySCF, in the def2-TZVPD basis with density fitting, in SMD's continuum of water at 25 °C, with SMD18's radii for Br and I and at least 2 Å for each metal. Elements past Kr have def2's scalar-relativistic core potentials, and there is no other relativity, no spin–orbit coupling and no counterpoise correction. The second continuum is C-PCM, with 1.2 times the van der Waals radii (1.32 Å for H, and at least 2.4 Å for metals) and no surface tensions. The values in a vacuum are on the same structures. There most ions with two or more negative charges don't bind their last electrons, which only the basis holds in. Open shells are unrestricted. Several fillings of the centre's open shell were tried where its levels lie close.", "water": "With outer waters, a water molecule's chemical potential is the step from (H₂O)₁₂ to (H₂O)₁₃, by the means of about 16 searches of each. Without them, it's that of one molecule in the continuum, at 55.34 mol/L.", "properties": "Charges, spins and Wiberg's bond orders are of ωB97M-V's orbitals in SMD, in intrinsic atomic orbitals that are built on the free atoms' Hartree–Fock orbitals. The frontier levels are that calculation's too, where the lowest empty one is often a diffuse state, and the dipole is about the centre of mass.", "tests": "Of 464 species that were searched again with twice the starts, 13 came out over 14 kJ/mol lower with outer waters, which is 2.5 powers of ten in a constant, and 13 as much higher. The largest fall was 25 kJ/mol. Of 925 searches of outer waters on ions that had several, 1 ended over 25 kJ/mol above their middle one, or the lower of two. Such a stray is left out, but wouldn't be noticed in a complex with a ligand, which nearly always has only one. In 189 reactions with no outer waters, ωB97M-V/def2-QZVPPD was 2.9 kJ/mol from the main method on average (4.2% of their free energies' mean size). In 189 reactions with no outer waters, ωB97M-V by Psi4 was 0.9 kJ/mol from the main method on average (1.3% of their free energies' mean size).", "runs": "The runs below include those on rival forms, whose warnings needn't apply to the forms that are used."}, "results": [{"model": "with 12 outer waters", "equation": "[Co(H₂O)₆]²⁺ + C₄H₅NO₄²⁻ ⇌ [Co(C₄H₅NO₄)(H₂O)₃] + 3 H₂O", "known_error": "Against 553 binding constants that were measured, or follow from measured constants, ωB97M-V's values with 12 outer waters were 2.5 powers of ten off on average (50% of their mean size), with a mean error of +1.8. The other methods' average misses were: PBE0-D3(BJ) 3.3, r²SCAN-D4 2.9, CCSD(T) 2.5 (on 131). Between like-charged cases that differ only in the ion or the ligand, the 2741 changes were off by 67% of their measured mean size, and 92% of the 1754 of a power of ten or more had the right sign. Within one oxidation state, the 2708 changes were off by 67% of their measured mean size, and 92% of the 1736 of a power of ten or more had the right sign. The check of ωB97M-V, whose marks were 2 powers of ten, 50% and 85%, was missed. For the 80 with a ligand that we class, like this one, as binding by three or more donors, the mean error was +6.2, with a standard deviation of 4.0. For the 77 with this case's charges, the mean error was +2.1, with a standard deviation of 2.1. For the 52 with this ion, the mean error was +2.8, with a standard deviation of 2.4. Too few have this ligand to give an error for those.", "scatter": "Independent searches of one solute's outer waters scatter by about 6 kJ/mol, which here is a standard deviation of about 1.3 in the value.", "log₁₀ K of binding": {"ωB97M-V": 13.4, "PBE0-D3(BJ)": 15.7, "r²SCAN-D4": 15.3}, "agreement": "The 3 methods agree in sign, and span 2.3, or 17% of ωB97M-V's value. They share the structures and the model of the water, whose errors aren't in that spread."}, {"model": "with no outer waters", "equation": "[Co(H₂O)₆]²⁺ + C₄H₅NO₄²⁻ ⇌ [Co(C₄H₅NO₄)(H₂O)₃] + 3 H₂O", "known_error": "Against 553 binding constants that were measured, or follow from measured constants, ωB97M-V's values with no outer waters were 9.3 powers of ten off on average (185% of their mean size), with a mean error of +9.3. The other methods' average misses were: PBE0-D3(BJ) 10.0, r²SCAN-D4 10.1, LC-ωPBE-D3(BJ) 10.4, CCSD(T) 9.1 (on 188). Between like-charged cases that differ only in the ion or the ligand, the 2741 changes were off by 121% of their measured mean size, and 93% of the 1754 of a power of ten or more had the right sign. Within one oxidation state, the 2708 changes were off by 120% of their measured mean size, and 93% of the 1736 of a power of ten or more had the right sign. The check of ωB97M-V, whose marks were 2 powers of ten, 50% and 85%, was missed. For the 80 with a ligand that we class, like this one, as binding by three or more donors, the mean error was +16.8, with a standard deviation of 9.9. For the 77 with this case's charges, the mean error was +10.2, with a standard deviation of 3.4. For the 52 with this ion, the mean error was +7.8, with a standard deviation of 5.1. Too few have this ligand to give an error for those.", "log₁₀ K of binding": {"ωB97M-V": 20.2, "PBE0-D3(BJ)": 21.0, "r²SCAN-D4": 20.9, "LC-ωPBE-D3(BJ)": 22.3}, "agreement": "The 4 methods agree in sign, and span 2.1, or 10% of ωB97M-V's value. They share the structures and the model of the water, whose errors aren't in that spread.", "in_another_continuum": {"ωB97M-V in C-PCM": 27.5}}], "free_energy's_parts_kJ_per_mol": {"ωB97M-V energy in a vacuum": -1471.9, "ωB97M-V SMD solvation": 1389.6, "B3LYP-D4 nuclear motion, with spin and symmetry": -33.1, "total with no outer waters": -115.4, "ωB97M-V change to the model with outer waters": 38.8, "total with 12 outer waters": -76.7}, "species": [{"species": "[Co(H₂O)₆]²⁺", "spin": "quartet", "spins_tried": ["quartet"], "ωB97M-V_⟨S²⟩": 3.754, "coordination_number": 6, "shape": "octahedral", "bonds_to_the_centre": [{"donor": "H₂O", "B3LYP-D4_lengths_Å": [2.112, 2.113, 2.113, 2.126, 2.126, 2.126], "ωB97M-V_bond_orders": [0.16, 0.16, 0.16, 0.16, 0.16, 0.16]}], "ωB97M-V_charges_e": {"Co": 1.44, "H₂O, on average": 0.09}, "ωB97M-V_spin_on_the_centre": 2.8, "most_positive_proton": {"on": "O", "ωB97M-V_charge_e": 0.436, "B3LYP-D4_bond_length_Å": 0.971}, "ωB97M-V_levels_eV": {"highest filled": -10.672, "lowest empty": 0.311}, "ωB97M-V_dipole_D": 8.37, "ωB97M-V_SMD_solvation_energy_kJ_per_mol": -928.8, "B3LYP-D4_zero_point_energy_kJ_per_mol": 384.8, "B3LYP-D4_symmetric_stretch_of_the_bonds_to_the_centre_cm⁻¹": 346, "symmetry_number": 24, "searched": {"relaxations by the learned potential": 396, "constitutions ranked by DFT": 13, "forms that DFT began to relax": 12}, "other_forms": [{"form": "[Co(H₂O)₅]²⁺", "spin": "quartet", "shape": "trigonal bipyramidal", "donors": {"H₂O": 5}, "free_energy_above_it_with_no_outer_waters_kJ_per_mol": {"ωB97M-V": 27.5, "PBE0-D3(BJ)": 23.6, "r²SCAN-D4": 29.8, "LC-ωPBE-D3(BJ)": 21.7}}], "its_clusters_with_outer_waters": [{"hydrogen_bonds_given_to_the_outer_waters": 12, "hydrogen_bonds_taken_from_them": 6, "ωB97M-V_charge_on_them_e": 0.52, "B3LYP-D4_bonds_to_the_centre_Å": {"H₂O": [2.138, 2.142, 2.143, 2.153, 2.156, 2.156]}, "ωB97M-V_chemical_potential_less_that_with_no_outer_waters_kJ_per_mol": -12.3}, {"hydrogen_bonds_given_to_the_outer_waters": 12, "hydrogen_bonds_taken_from_them": 3, "ωB97M-V_charge_on_them_e": 0.63, "B3LYP-D4_bonds_to_the_centre_Å": {"H₂O": [2.072, 2.134, 2.137, 2.148, 2.15, 2.172]}, "ωB97M-V_chemical_potential_less_that_with_no_outer_waters_kJ_per_mol": -23.4}, {"hydrogen_bonds_given_to_the_outer_waters": 12, "hydrogen_bonds_taken_from_them": 4, "ωB97M-V_charge_on_them_e": 0.59, "B3LYP-D4_bonds_to_the_centre_Å": {"H₂O": [2.073, 2.13, 2.151, 2.156, 2.162, 2.167]}, "ωB97M-V_chemical_potential_less_that_with_no_outer_waters_kJ_per_mol": -14.9}]}, {"species": "C₄H₅NO₄²⁻", "spin": "singlet", "most_positive_proton": {"on": "N", "ωB97M-V_charge_e": 0.29, "B3LYP-D4_bond_length_Å": 1.021}, "ωB97M-V_most_negative_donor's_charge_e": -0.79, "ωB97M-V_levels_eV": {"highest filled": -8.941, "lowest empty": 1.129}, "ωB97M-V_dipole_D": 2.37, "ωB97M-V_SMD_solvation_energy_kJ_per_mol": -837.8, "B3LYP-D4_zero_point_energy_kJ_per_mol": 254.8, "symmetry_number": 1, "searched": {"relaxations by the learned potential": 220, "constitutions ranked by DFT": 1, "forms that DFT began to relax": 4}, "its_clusters_with_outer_waters": [{"hydrogen_bonds_given_to_the_outer_waters": 0, "hydrogen_bonds_taken_from_them": 10, "ωB97M-V_charge_on_them_e": -0.73, "ωB97M-V_chemical_potential_less_that_with_no_outer_waters_kJ_per_mol": -39.3}, {"hydrogen_bonds_given_to_the_outer_waters": 0, "hydrogen_bonds_taken_from_them": 10, "ωB97M-V_charge_on_them_e": -0.72, "ωB97M-V_chemical_potential_less_that_with_no_outer_waters_kJ_per_mol": -39.4}, {"hydrogen_bonds_given_to_the_outer_waters": 0, "hydrogen_bonds_taken_from_them": 9, "ωB97M-V_charge_on_them_e": -0.73, "ωB97M-V_chemical_potential_less_that_with_no_outer_waters_kJ_per_mol": -26.5}]}, {"species": "[Co(C₄H₅NO₄)(H₂O)₃]", "spin": "quartet", "spins_tried": ["quartet"], "ωB97M-V_⟨S²⟩": 3.755, "coordination_number": 6, "shape": "octahedral", "opposite_each_other": ["H₂O and amine N of C₄H₅NO₄", "H₂O and carboxyl O (like atom 2) of C₄H₅NO₄", "H₂O and carboxyl O (like atom 4) of C₄H₅NO₄"], "bonds_to_the_centre": [{"donor": "carboxyl O (like atom 4) of C₄H₅NO₄", "B3LYP-D4_lengths_Å": [2.068], "ωB97M-V_bond_orders": [0.19]}, {"donor": "carboxyl O (like atom 2) of C₄H₅NO₄", "B3LYP-D4_lengths_Å": [2.087], "ωB97M-V_bond_orders": [0.19]}, {"donor": "amine N of C₄H₅NO₄", "B3LYP-D4_lengths_Å": [2.122], "ωB97M-V_bond_orders": [0.21]}, {"donor": "H₂O", "B3LYP-D4_lengths_Å": [2.148, 2.158, 2.18], "ωB97M-V_bond_orders": [0.14, 0.14, 0.13]}], "ωB97M-V_charges_e": {"Co": 1.39, "C₄H₅NO₄": -1.63, "H₂O, on average": 0.08}, "ωB97M-V_spin_on_the_centre": 2.77, "most_positive_proton": {"on": "O", "ωB97M-V_charge_e": 0.433, "B3LYP-D4_bond_length_Å": 0.971}, "ωB97M-V_levels_eV": {"highest filled": -9.328, "lowest empty": 0.588}, "ωB97M-V_dipole_D": 23.55, "ωB97M-V_SMD_solvation_energy_kJ_per_mol": -284.7, "B3LYP-D4_zero_point_energy_kJ_per_mol": 456.8, "symmetry_number": 1, "searched": {"relaxations by the learned potential": 264, "constitutions ranked by DFT": 32, "forms that DFT began to relax": 9}, "other_forms": [{"form": "[Co(C₄H₅NO₄)(H₂O)₄]", "spin": "quartet", "shape": "octahedral", "donors": {"amine N of C₄H₅NO₄": 1, "carboxyl O (like atom 2) of C₄H₅NO₄": 1, "H₂O": 4}, "free_energy_above_it_with_no_outer_waters_kJ_per_mol": {"ωB97M-V": 20.0, "PBE0-D3(BJ)": 19.0, "r²SCAN-D4": 18.3, "LC-ωPBE-D3(BJ)": 22.3}}, {"form": "[Co(C₄H₅NO₄)(H₂O)₂]", "spin": "quartet", "shape": "square pyramidal", "donors": {"amine N of C₄H₅NO₄": 1, "carboxyl O (like atom 4) of C₄H₅NO₄": 1, "carboxyl O (like atom 2) of C₄H₅NO₄": 1, "H₂O": 2}, "free_energy_above_it_with_no_outer_waters_kJ_per_mol": {"ωB97M-V": 19.4, "PBE0-D3(BJ)": 14.6, "r²SCAN-D4": 19.4, "LC-ωPBE-D3(BJ)": 13.3}}], "B3LYP-D4_harmonic_wavenumbers_cm⁻¹": "42i 43 65 72 84 102 111 114 118 126 163 184 186 214 235 252 274 288 314 327 353 363 381 400 425 486 516 534 535 548 595 604 689 721 836 862 905 953 1010 1040 1113 1168 1227 1329 1339 1353 1383 1419 1430 1571 1577 1579 1582 1597 1624 3048 3071 3119 3480 3551 3752 3753 3756 3827 3830 3833", "B3LYP-D4_atoms_Å": "Co 0.000 0.000 0.000; N 1.217 -0.966 1.446; C 0.792 -0.336 2.710; C 1.468 1.030 2.892; C 1.252 2.109 1.825; O 0.749 1.800 0.690; O 1.615 3.270 2.111; C -0.746 -0.204 2.729; O -1.334 -0.191 1.593; O -1.321 -0.096 3.828; H 2.226 -0.867 1.319; H 1.024 -1.970 1.470; H 1.073 -0.954 3.577; H 2.559 0.872 2.951; H 1.172 1.453 3.863; O -1.378 1.101 -1.244; O 1.432 -0.104 -1.598; O -0.917 -1.768 -0.885; H -0.305 -2.324 -1.395; H 1.097 0.118 -2.481; H -1.810 0.566 -1.929; H -1.000 1.862 -1.713; H 2.216 0.454 -1.471; H -1.298 -2.360 -0.216", "forms_compared_with_outer_waters": {"about": "Each is from its own search, and as DFT left it. Their free energies are by ωB97M-V and the learned potential's vibrations, and are unsure by about 10 kJ/mol. ", "forms": [{"form": "[Co(C₄H₅NO₄)(H₂O)₃]", "spin": "quartet", "shape": "octahedral", "donors": {"amine N of C₄H₅NO₄": 1, "carboxyl O (like atom 4) of C₄H₅NO₄": 1, "carboxyl O (like atom 2) of C₄H₅NO₄": 1, "H₂O": 3}, "free_energy_kJ_per_mol": 0}, {"form": "[Co(C₄H₅NO₄)(H₂O)₄]", "spin": "quartet", "shape": "octahedral", "donors": {"amine N of C₄H₅NO₄": 1, "carboxyl O (like atom 2) of C₄H₅NO₄": 1, "H₂O": 4}, "free_energy_kJ_per_mol": 35}]}, "its_clusters_with_outer_waters": [{"hydrogen_bonds_given_to_the_outer_waters": 7, "hydrogen_bonds_taken_from_them": 6, "ωB97M-V_charge_on_them_e": 0.05, "B3LYP-D4_bonds_to_the_centre_Å": {"carboxyl O (like atom 4) of C₄H₅NO₄": [2.094], "carboxyl O (like atom 2) of C₄H₅NO₄": [2.124], "amine N of C₄H₅NO₄": [2.138], "H₂O": [2.109, 2.146, 2.176]}, "ωB97M-V_chemical_potential_less_that_with_no_outer_waters_kJ_per_mol": -40.2}], "the_first_cluster's_B3LYP-D4_atoms_Å": "Co 0.000 0.000 0.000; N 0.504 -1.091 1.768; C 0.036 -0.227 2.863; C 1.069 0.861 3.186; C 1.412 1.827 2.058; O 0.996 1.616 0.883; O 2.123 2.832 2.348; C -1.318 0.399 2.482; O -1.684 0.276 1.265; O -1.963 1.014 3.355; H 1.492 -1.321 1.891; H -0.010 -1.978 1.757; H -0.131 -0.802 3.789; H 2.011 0.382 3.502; H 0.727 1.455 4.045; O -0.618 1.481 -1.425; O 1.678 -0.597 -1.130; O -1.094 -1.547 -1.070; H -0.630 -1.696 -1.924; H 1.448 -0.747 -2.070; H -1.002 1.173 -2.282; H 0.116 2.105 -1.649; H 2.495 -0.033 -1.091; H -2.013 -1.278 -1.328; O -4.032 1.004 0.119; H -3.773 1.898 -0.188; H -3.239 0.728 0.646; O -1.271 -3.501 0.898; H -0.817 -4.311 0.622; H -1.204 -2.897 0.125; O -0.391 5.236 -0.723; H -1.212 4.696 -0.687; H 0.238 4.658 -1.209; O 3.304 3.408 -0.022; H 3.962 4.115 0.058; H 2.890 3.298 0.878; O 0.218 4.947 1.985; H 0.093 5.070 1.014; H 0.944 4.296 2.074; O -3.521 -0.657 -1.912; H -4.258 -1.268 -2.061; H -3.810 -0.030 -1.189; O 1.320 3.367 -1.901; H 2.084 3.398 -1.272; H 1.696 3.483 -2.786; O -2.492 3.354 -0.436; H -2.398 3.409 0.548; H -1.844 2.673 -0.722; O 0.317 -1.290 -3.452; H -0.388 -0.669 -3.750; H 0.449 -1.922 -4.174; O -2.229 3.643 2.279; H -2.147 2.763 2.703; H -1.328 4.045 2.299; O 3.929 0.863 -0.871; H 4.461 0.934 -1.678; H 3.768 1.794 -0.584; O -1.784 0.457 -3.676; H -2.550 0.065 -3.188; H -2.155 1.026 -4.367"}], "run_times": ["a search by a learned potential (OrbMol-v2, with a cheap continuum), with single points by B3LYP-D4 in C-PCM water in PySCF, 3 runs (3 to 22 atoms): 18 to 286 s each on 8 vCPUs (AMD EPYC).", "relaxation of the likeliest forms by B3LYP-D4 in C-PCM water, in PySCF, 3 runs (14 to 22 atoms): 170 to 1,046 s each on 8 vCPUs (AMD EPYC, Intel Xeon).", "a search by a learned potential (OrbMol-v2, with a cheap continuum), with single points and forces by B3LYP-D4 in C-PCM water in PySCF (22 atoms): 264 s on 8 vCPUs (AMD EPYC).", "relaxation of the likeliest forms by B3LYP-D4 in C-PCM water, in PySCF (3 atoms): 17 s on 4 vCPUs (AMD EPYC).", "vibrations by B3LYP-D4 in C-PCM water, in PySCF, 2 runs (3 to 14 atoms): 5 to 383 s each on 4 vCPUs (AMD EPYC).", "def2-TZVPD single points in PySCF, in four functionals in SMD water, and in ωB97M-V also in C-PCM and a vacuum, 11 runs (3 to 24 atoms): 11 to 1,791 s each on 4 vCPUs (AMD EPYC, Intel Xeon).", "vibrations by B3LYP-D4 in C-PCM water, in PySCF, 4 runs (16 to 24 atoms): 251 to 1,346 s each on 16 vCPUs (AMD EPYC, Intel Xeon).", "a search of outer waters by a learned potential (OrbMol-v2, with a cheap continuum), 8 runs (50 to 63 atoms): 874 to 1,728 s each on 32 vCPUs (AMD EPYC).", "relaxation with outer waters by B3LYP-D4 in C-PCM water, in PySCF, 6 runs (50 to 55 atoms): 674 to 1,806 s each on 16 vCPUs (AMD EPYC, Intel Xeon).", "vibrations with outer waters by B3LYP-D4 in C-PCM water, in PySCF, 20 runs (50 to 60 atoms): 1,086 to 5,385 s each on 32 vCPUs (AMD EPYC, Intel Xeon).", "def2-TZVPD single points in PySCF, in three functionals in SMD water, 6 runs (50 to 55 atoms): 799 to 1,709 s each on 16 vCPUs (AMD EPYC, Intel Xeon).", "a search by a learned potential (OrbMol-v2, with a cheap continuum), with single points by B3LYP-D4 in C-PCM water in PySCF (14 atoms): 105 s on 16 vCPUs (AMD EPYC).", "a search by a learned potential (OrbMol-v2, with a cheap continuum), with single points and forces by B3LYP-D4 in C-PCM water in PySCF (30 atoms): 1,633 s on 16 vCPUs (AMD EPYC).", "relaxation of the likeliest forms by B3LYP-D4 in C-PCM water, in PySCF (27 atoms): 3,644 s on 16 vCPUs (AMD EPYC).", "def2-TZVPD single points in PySCF, in four functionals in SMD water, and in ωB97M-V also in C-PCM and a vacuum (27 atoms): 1,574 s on 8 vCPUs (Intel Xeon).", "vibrations by B3LYP-D4 in C-PCM water, in PySCF (27 atoms): 834 s on 32 vCPUs (Intel Xeon).", "relaxation with outer waters by B3LYP-D4 in C-PCM water, in PySCF, 2 runs (60 to 63 atoms): 2,223 to 4,244 s each on 32 vCPUs (AMD EPYC).", "def2-TZVPD single points in PySCF, in three functionals in SMD water, 2 runs (60 to 63 atoms): 1,394 to 1,953 s each on 32 vCPUs (AMD EPYC)."]}